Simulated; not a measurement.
{"material": "Ge/Si on Si₀.₅Ge₀.₅(110)", "family": "junctions of silicon, germanium and tin", "design": {"substrate": "Si0.5Ge0.5", "face": "110", "first": "Ge", "second": "Si"}, "junction": "Ge/Si on Si₀.₅Ge₀.₅(110)", "substrate": "Si0.5Ge0.5", "face": "110", "method": "VASP. Each layer is strained to the substrate's lattice and relaxed in r²SCAN+rVV10. Its band edges are HSE06's, plus the shift that spin–orbit coupling gives the valence edge in r²SCAN. A superlattice of the two, relaxed in r²SCAN, lines them up. An alloy's conduction edge is the centre of its lowest unfolded valley.", "check_against_measurements": {"summary": "Against 19 measured junctions on (001), the barrier for holes missed by 0.10 eV on average, which passed narrowly. Most were measured by only one laboratory each, 17 have pure silicon as one side, and only three differ in tin, by up to 10%. The four barriers for electrons all join silicon to alloys with at most 35% germanium, so those in germanium-rich or tin alloys are unchecked, as are junctions of germanium with its tin alloys, the (110) face and the gaps.", "properties": {"barrier for holes": {"bar": "met", "least_change_taken_as_resolved": "0.2 eV"}, "barrier for electrons": {"bar": "missed, with only four measured junctions against the six needed, though those were 0.05 eV off on average", "least_change_taken_as_resolved": "0.2 eV"}}}, "limits": "The atoms are at rest and the interfaces abrupt. Each layer is taken as coherent and uniform, whether or not it could be grown so. This method's gaps are mostly too small, by up to about 0.3 eV in cubic III–V compounds, 0.5 in cubic II–VI ones and 0.9 in ZnO, so it can close a narrow gap that is really open.", "definition": "A barrier is the step in energy that a carrier meets in passing from the first layer into the second, as the mean of the superlattice's two interfaces. For electrons it is the second layer's conduction edge less the first's, and for holes the first layer's valence edge less the second's.", "barriers_eV": {"HSE06": {"electrons": -0.392, "holes": 0.737}, "HSE06 with spin–orbit coupling": {"electrons": -0.392, "holes": 0.819}}, "alignment_as_calculated": "of type II, with electrons in the second layer and holes in the first, whose edges lie 0.16 eV apart (within the method's error of touching)", "first_layer": {"material": "Ge", "cell": "four atoms", "unstrained_a_by_Vegards_law_A": 5.65, "mean_strain_in_plane_percent": -1.93, "strain_along_growth_axis_percent": 0.99, "mean_tensile_stress_in_plane_GPa": -3.6, "mean_bond_lengths_A": {"Ge–Ge": 2.423}, "band_gap_eV": {"HSE06": 0.632, "HSE06 with spin–orbit coupling": 0.548}, "HSE06_valleys_above_conduction_edge_eV": {"L": [0.36, 0.36, 0.0, 0.0], "Δ": [0.32, 0.32, 0.11], "X": [0.52, 0.52, 0.15], "Γ": [0.42]}, "r2SCAN_splitting_of_top_two_valence_bands_eV": 0.122, "structure_before_relaxing": {"cell_A": [[3.918, 0.0, 0.0], [0.0, 5.541, 0.0], [0.0, 0.0, 4.042]], "symbols": ["Ge", "Ge", "Ge", "Ge"], "positions_A": [[0.0, 0.0, 1.011], [0.0, 1.385, 3.032], [1.959, 2.77, 3.032], [1.959, 4.156, 1.011]]}, "structure_after_relaxing": {"cell_A": [[3.918, 0.0, 0.0], [0.0, 5.541, 0.0], [0.0, 0.0, 4.035]], "symbols": ["Ge", "Ge", "Ge", "Ge"], "positions_A": [[-0.0, 0.011, 1.009], [0.0, 1.374, 3.026], [1.959, 2.782, 3.026], [1.959, 4.144, 1.009]]}}, "second_layer": {"material": "Si", "cell": "four atoms", "unstrained_a_by_Vegards_law_A": 5.432, "mean_strain_in_plane_percent": 2.01, "strain_along_growth_axis_percent": -0.91, "mean_tensile_stress_in_plane_GPa": 4.3, "mean_bond_lengths_A": {"Si–Si": 2.377}, "band_gap_eV": {"HSE06": 0.977, "HSE06 with spin–orbit coupling": 0.975}, "HSE06_valleys_above_conduction_edge_eV": {"Δ": [-0.0, -0.0, 0.07], "X": [0.16, 0.16, 0.06], "L": [0.81, 0.81, 1.1, 1.1], "Γ": [1.96]}, "r2SCAN_splitting_of_top_two_valence_bands_eV": 0.242, "structure_before_relaxing": {"cell_A": [[3.918, 0.0, 0.0], [0.0, 5.541, 0.0], [0.0, 0.0, 3.795]], "symbols": ["Si", "Si", "Si", "Si"], "positions_A": [[0.0, 0.0, 0.949], [0.0, 1.385, 2.847], [1.959, 2.77, 2.847], [1.959, 4.156, 0.949]]}, "structure_after_relaxing": {"cell_A": [[3.918, 0.0, 0.0], [0.0, 5.541, 0.0], [0.0, 0.0, 3.806]], "symbols": ["Si", "Si", "Si", "Si"], "positions_A": [[-0.0, -0.009, 0.951], [0.0, 1.394, 2.854], [1.959, 2.761, 2.854], [1.959, 4.165, 0.951]]}}, "superlattice_before_relaxing": {"cell_A": [[3.918, 0.0, 0.0], [0.0, 5.541, 0.0], [0.0, 0.0, 31.362]], "symbols": ["Ge", "Ge", "Ge", "Ge", "Ge", "Ge", "Ge", "Ge", "Ge", "Ge", "Ge", "Ge", "Ge", "Ge", "Ge", "Ge", "Si", "Si", "Si", "Si", "Si", "Si", "Si", "Si", "Si", "Si", "Si", "Si", "Si", "Si", "Si", "Si"], "positions_A": [[0.0, 0.011, 1.009], [0.0, 1.374, 3.026], [1.959, 2.782, 3.026], [1.959, 4.144, 1.009], [0.0, 0.011, 5.043], [0.0, 1.374, 7.06], [1.959, 2.782, 7.06], [1.959, 4.144, 5.043], [0.0, 0.011, 9.078], [0.0, 1.374, 11.095], [1.959, 2.782, 11.095], [1.959, 4.144, 9.078], [0.0, 0.011, 13.112], [0.0, 1.374, 15.129], [1.959, 2.782, 15.129], [1.959, 4.144, 13.112], [0.0, 5.532, 17.09], [0.0, 1.394, 18.992], [1.959, 2.761, 18.992], [1.959, 4.165, 17.09], [0.0, 5.532, 20.895], [0.0, 1.394, 22.798], [1.959, 2.761, 22.798], [1.959, 4.165, 20.895], [0.0, 5.532, 24.701], [0.0, 1.394, 26.604], [1.959, 2.761, 26.604], [1.959, 4.165, 24.701], [0.0, 5.532, 28.507], [0.0, 1.394, 30.41], [1.959, 2.761, 30.41], [1.959, 4.165, 28.507]]}, "superlattice_after_relaxing": {"cell_A": [[3.918, 0.0, 0.0], [0.0, 5.541, 0.0], [0.0, 0.0, 31.362]], "symbols": ["Ge", "Ge", "Ge", "Ge", "Ge", "Ge", "Ge", "Ge", "Ge", "Ge", "Ge", "Ge", "Ge", "Ge", "Ge", "Ge", "Si", "Si", "Si", "Si", "Si", "Si", "Si", "Si", "Si", "Si", "Si", "Si", "Si", "Si", "Si", "Si"], "positions_A": [[0.0, 0.026, 0.975], [-0.0, 1.369, 3.012], [1.959, 2.786, 3.012], [1.959, 4.13, 0.975], [-0.0, 0.013, 5.037], [-0.0, 1.372, 7.059], [1.959, 2.783, 7.059], [1.959, 4.142, 5.037], [-0.0, 0.013, 9.08], [0.0, 1.372, 11.102], [1.959, 2.784, 11.102], [1.959, 4.143, 9.08], [0.0, 0.016, 13.126], [-0.0, 1.36, 15.163], [1.959, 2.796, 15.163], [1.959, 4.14, 13.126], [-0.0, 5.517, 17.12], [-0.0, 1.399, 19.0], [1.959, 2.757, 19.0], [1.959, 4.18, 17.12], [-0.0, 5.531, 20.897], [0.0, 1.395, 22.798], [1.959, 2.761, 22.798], [1.959, 4.166, 20.897], [0.0, 5.531, 24.7], [0.0, 1.396, 26.601], [1.959, 2.76, 26.601], [1.959, 4.165, 24.7], [0.0, 5.528, 28.499], [0.0, 1.409, 30.379], [1.959, 2.746, 30.379], [1.959, 4.169, 28.499]]}, "run_times": ["r²SCAN+rVV10 relaxation of a strained layer in VASP, 2 runs (4 atoms): 57 to 152 s each on 16 vCPUs (AMD EPYC, Intel Xeon).", "r²SCAN and HSE06 levels of a strained layer in VASP, 2 runs (4 atoms): 22 to 218 s each on 16 vCPUs (AMD EPYC, Intel Xeon).", "r²SCAN levels of a strained layer, without and with spin–orbit coupling, in VASP, 2 runs (4 atoms): 19 to 52 s each on 16 vCPUs (AMD EPYC, Intel Xeon).", "r²SCAN relaxation of the superlattice in VASP (32 atoms): 458 s on 16 vCPUs (AMD EPYC)."]}